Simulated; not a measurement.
{"formula": "LaPd8Bi2", "space_group": "Immm", "property": "Bader charges", "method": {"name": "r²SCAN, with Bader's analysis of the density", "program": "our DFT code", "known_error": "In our tests on over 100 crystals, our DFT code's and VASP's mean charges of an element differed by 0.01 e in the median, and by about 0.3 e at most, in perchlorates, where our DFT code's match a calculation with all the electrons."}, "notes": ["Sites are numbered by element in the order of the structure's list, and are given only where an element's atoms differ by 0.05 e or more.", "A Bader charge is not an oxidation state: in a salt it's usually smaller, and in an alloy it also counts how the atoms share the space.", "Our own script averages the atoms' charges, and gives any maximum of the density on a bond between two like atoms of a non-metal or metalloid to those atoms.", "Electrons between the atoms, as in an electride, count as an atom's unless the density has a maximum there.", "The values leave out spin–orbit coupling."], "structure": {"cell": {"a": 5.076, "b": 5.691, "c": 14.385}, "sites": [["La", "2a", 0, 0, 0], ["Pd", "4f", 0.2524, 0.5, 0], ["Pd", "4i", 0, 0, 0.1909], ["Pd", "8l", 0, 0.2604, 0.3613], ["Bi", "4j", 0.5, 0, 0.319]], "relaxed_in": "r²SCAN", "starting_structure": "a calculated one from the Alexandria database"}, "values": {"mean_charges_e": {"La": 1.62, "Pd": -0.33, "Bi": 0.52}, "charges_of_unlike_sites_e": {"Pd1": -0.38, "Pd2": -0.34, "Pd3": -0.31}, "mean_basin_volumes_Å3": {"La": 20.8, "Pd": 18.2, "Bi": 20.5}}, "ground_state": {"method": "r²SCAN", "program": "our DFT code", "energy_above_hull_meV_per_atom": 104, "magnetic_order": "none"}, "run_times": {"this_property": ["Our DFT code, r²SCAN single point with Bader charges (11 atoms, 480 k-points): 27 s on 16 vCPUs (Intel Xeon)."]}}